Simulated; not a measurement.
{"step": "SiBrCl3* → SiCl3* + Br*", "face": "C54-TiSi₂(131)", "about": "Part of a network of reactions for the thermal atomic layer deposition of TiSi2 on itself. The slab was cut from the crystal at rev-vdW-DF2's lattice (a = 4.805, b = 8.267, c = 8.541 Å), and is 7.5 Å thick, with its lowest 50% of atoms held and Si and Ti outermost. In rev-vdW-DF2 its surface energy is 10% above that of the lowest face that was tried, (111), at chemical potentials midway between those of the film's equilibria with its two neighbouring solids. In rev-vdW-DF2's tests of this slab with Cl, CO and an adatom, a finer k-mesh than the energies' moved an energy of adsorption by up to 0.01 eV (0.8%), a wider cell (where the site was the same) by 0.008 eV (0.5%), and more held layers by 0.01 eV (0.7%), where the percentages are of those energies' mean size. By rev-vdW-DF2's static energies this ending would take up more Si even at the film's Si-poor limit, so a lone fragment here binds to a face that would probably be partly covered. The film is taken to be this form of the crystal, though it may grow in another, or be amorphous.", "method": "Plane-wave PAW DFT in our DFT code. rev-vdW-DF2 made the structures and vibrations, from starts that learned potentials proposed, and r²SCAN+rVV10, optB88-vdW and RPBE are single points on those structures. optB88-vdW is close kin to rev-vdW-DF2, so their agreement shows little, and RPBE has no dispersion, so it binds large fragments too weakly. A star marks what is adsorbed. Each fragment is alone in its cell on a clean face, where a film that grows is crowded and rough. Energies are electronic, with no zero-point energy unless they say so. The slab is Ti24Si48, with its lowest 36 atoms held, in a cell of 1.11 nm² by 25 Å, with a dipole correction. Its k-mesh is 2×2 shifted for structures and 3×3 shifted for energies, which are extrapolated from a Gaussian smearing of 0.2 eV. Each energy had a search for lower electronic states. rev-vdW-DF2's also tested for a magnet, and the other methods have spin only where it found one. Wavenumbers are with the slab held still, so by the reduced mass the stretch of a bond to one of its atoms is too low, by up to about half where that atom is much the lighter. Reactants and products are each at their lowest found, and apart, from runs that aren't among those timed here. For a metal complex that any cycle doses, a whole silane, H2, O2, O3 and N2O, that is only among the forms in which it lands from the gas. Free molecules and solids were relaxed in rev-vdW-DF2 too, in cells and meshes of their own, and each method has one cutoff for them and the slab. Atoms count as bonded within 1.22 times the sum of their covalent radii plus 0.1 Å, and hollows of different stacking aren't told apart.", "search": "The learned potential PET-MAD began 18 scans and 40 guesses with the bonds half made, and refined the lowest, which it also tried at 24 other places. Another learned potential climbed from 32 copies of the lowest tops. DFT tried 2 of the lowest paths, and a lower one may exist. Moves between sites and conformers are taken to be faster than the step. One calculator jumped between all these structures, which is the likely cause of any warning on its trajectory's energy.", "known_errors": ["Against 15 barriers of small molecules on Ru, Rh, Ir and NiAl, derived from measurements (three are those of functionals that match molecular beams, one of them RPBE), the mean absolute error was 0.41 eV (46% of the mean size) in rev-vdW-DF2, 0.50 (55%) in r²SCAN+rVV10, 0.35 (39%) in optB88-vdW and 0.16 (18%) in RPBE. On average rev-vdW-DF2 put the 7 from the gas 0.56 eV (77%) too low, the 5 splittings on the surface 0.29 eV (31%) too low and the 3 recombinations 0.28 eV (22%) too high. In rev-vdW-DF2, 29 differences between them of over 0.2 eV (0.87 on average) were 58% off, and 86% had the right sign. So rev-vdW-DF2 missed our pass mark (0.2 eV and 25%, with differences under 50% off and 85% right in sign). RPBE met it. Trends between faces are barely tested. No measured case had a halogen, a precursor or a large ligand, or was on Mo or a silicide.", "A random 162 steps were searched again on PET-MAD alone, about three times as hard and from another seed. In rev-vdW-DF2 its top was over 0.1 eV lower (about 14% of a typical barrier) in 24, and that much higher in 11. Only 10 of the lower ones were converged saddles that lead to the products, and those were at most 0.5 eV lower.", "As a test of the program alone, VASP made r²SCAN+rVV10 single points on the same structures for 1099 steps of smaller fragments without spin. Its barriers differed from our DFT code's by a mean 0.004 eV (0.6% of their mean size), and by at most 0.03."], "outcome": "In DFT a rough band between a minimum of the reactants and one of the products showed no saddle above both, so the top is the highest minimum on it.", "top_above_the_reactants_eV": {"rev-vdW-DF2": 0.01, "r²SCAN+rVV10": 0.01, "optB88-vdW": 0.01, "RPBE": -0.01, "range": "0.02 eV, of values near zero (0.00 eV without RPBE)"}, "top_above_the_free_molecule_eV": {"rev-vdW-DF2": -0.92, "r²SCAN+rVV10": -0.91, "optB88-vdW": -1.02, "RPBE": 0.12, "range": "1.14 eV, 154% of their mean size (0.11 eV without RPBE)", "signs": "differ, but only by RPBE's"}, "reaction_energy_eV": {"rev-vdW-DF2": -2.53, "r²SCAN+rVV10": -2.47, "optB88-vdW": -2.49, "RPBE": -2.26, "range": "0.27 eV, 11% of their mean size (0.06 eV without RPBE)", "signs": "agree"}, "rates": {"about": "By transition-state theory, at kT/h over the highest in free energy of the top and the two sides, with no tunnelling, diffusion or count of equivalent paths. Where two fragments meet, a constant is per site, and is to be multiplied by both coverages. The adsorbate's atoms vibrate harmonically on a rigid slab, with imaginary modes and those under 50 cm⁻¹ raised to that, which understates the entropy of what is loosely bound.", "°C": [200, 300, 400], "forward": {"rev-vdW-DF2_zero_point_change_to_the_top_eV": 0.0, "rev-vdW-DF2_prefactor_over_the_top_at_300_°C_per_s": "1.1e+13", "log10_rate_constant_per_s": {"rev-vdW-DF2": [12.8, 12.9, 13.0], "r²SCAN+rVV10": [12.9, 13.0, 13.1], "optB88-vdW": [12.8, 12.9, 13.0], "RPBE": [13.0, 13.1, 13.1], "range": [0.2, 0.2, 0.1], "range_without_RPBE": [0.1, 0.1, 0.1]}}, "backward": {"rev-vdW-DF2_zero_point_change_to_the_top_eV": 0.02, "rev-vdW-DF2_prefactor_over_the_top_at_300_°C_per_s": "2.0e+13", "log10_rate_constant_per_s": {"rev-vdW-DF2": [-14.1, -9.2, -5.8], "r²SCAN+rVV10": [-13.4, -8.7, -5.4], "optB88-vdW": [-13.7, -8.9, -5.6], "RPBE": [-11.0, -6.7, -3.7], "range": [3.1, 2.5, 2.1], "range_without_RPBE": [0.7, 0.5, 0.4]}}, "from_the_gas": {"about": "Of an ideal gas that is trapped at every collision, and then either leaves or takes this step, on 15 sites a nm².", "collisions_per_site_and_s_at_10_Pa": [5500.0, 5000.0, 4600.0], "log10_chance_per_collision": {"rev-vdW-DF2": [0.0, 0.0, 0.0], "r²SCAN+rVV10": [0.0, 0.0, 0.0], "optB88-vdW": [0.0, 0.0, 0.0], "RPBE": [-5.3, -4.8, -4.4], "range": [5.3, 4.8, 4.4], "range_without_RPBE": [0.0, 0.0, 0.0]}}}, "in_rev-vdW-DF2": {"apart": {"SiBrCl3*": "Cl to 1 Ti; Br to 1 Ti", "Br*": "Br to 1 Ti", "SiCl3*": "Cl to 1 Ti (×2); Si to 1 Si and 2 Ti"}, "along_the_path": {"before": {"eV_against_the_top_on_the_structures_mesh": 0.0, "parting_Si2–Br5_Å": 2.29, "bonded": "Cl to 1 Ti; Br to 1 Ti"}, "top": {"eV_against_the_top_on_the_structures_mesh": 0.0, "parting_Si2–Br5_Å": 2.29, "bonded": "Cl to 1 Ti; Br to 1 Ti"}, "after": {"eV_against_the_top_on_the_structures_mesh": -1.37, "parting_Si2–Br5_Å": 3.91, "bonded": "Si to 1 Si and 1 Ti; Cl to 1 Ti; Br to 1 Ti"}}, "at_the_top": {"bonds_to_the_slab_Å": {"Cl4–Ti(s)": [2.63], "Br5–Ti(s)": [2.78]}, "own_bonds_Å": {"Cl1–Si2": 2.04, "Si2–Cl3": 2.03, "Si2–Cl4": 2.12, "Si2–Br5": 2.29}, "bader_charge_e": -0.18, "bader_charges_e": {"Cl1": -0.7, "Si2": 2.61, "Cl3": -0.72, "Cl4": -0.74, "Br5": -0.62}, "work_function_eV": {"clean": 4.38, "with_it": 3.95}, "d_band_centre_of_the_bonded_atoms_when_clean_eV": 0.95, "largest_move_of_a_slab_atom_Å": 0.07, "wavenumbers_cm-1": "18 28 35 49 61 73 111 125 132 169 190 242 433 527 590", "structure_Å": "Cl1 0.00 0.00 5.43; Si2 -0.25 0.47 3.46; Cl3 -1.57 1.99 3.23; Cl4 -1.00 -1.29 2.56; Br5 1.84 0.97 2.66; Ti(s) -1.47 -1.55 -0.02; Ti(s) 2.13 1.67 -0.01"}}, "notes": ["SiBrCl3* is taken as it lands from the gas, with no full bond from its Si to the slab. A form with one may be much lower, and may be the one in which it lands on another face.", "In RPBE the reactant lies above the free molecule at this structure, so that method's rates here mean little."], "run_times": ["a search for a fragment's poses with the learned potential PET-MAD (77 atoms): 735 s on 16 vCPUs (Intel Xeon).", "a search for a step's saddles with the learned potential PET-MAD (77 atoms): 1,053 s on 16 vCPUs (Intel Xeon).", "rev-vdW-DF2 search for a saddle and its ends in our DFT code, with the learned potential PET-MAD choosing the steps, 2 runs (77 atoms): 413 to 1,861 s each on 16 vCPUs (AMD EPYC, Intel Xeon).", "rev-vdW-DF2 relaxation of a slab in our DFT code (72 atoms): 31 s on 16 vCPUs (AMD EPYC).", "rev-vdW-DF2 single point on a slab in our DFT code, with a search for lower electronic states, 3 runs (72 to 77 atoms): 14 to 344 s each on 16 vCPUs (AMD EPYC).", "r²SCAN+rVV10 single point on a slab in our DFT code, with a search for lower electronic states, 2 runs (72 to 77 atoms): 104 to 245 s each on 16 vCPUs (AMD EPYC, Intel Xeon).", "optB88-vdW single point on a slab in our DFT code, with a search for lower electronic states, 2 runs (72 to 77 atoms): 31 to 53 s each on 16 vCPUs (AMD EPYC, Intel Xeon).", "RPBE single point on a slab in our DFT code, with a search for lower electronic states, 2 runs (72 to 77 atoms): 35 to 40 s each on 16 vCPUs (AMD EPYC, Intel Xeon).", "searches for saddles and their ends with a learned potential, and not DFT (77 atoms): 29 s on one shared H100.", "rev-vdW-DF2 force constants of an adsorbate by finite differences in our DFT code (77 atoms): 336 s on 16 vCPUs (AMD EPYC)."]}